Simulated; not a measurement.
{"formula": "Hf7Ni3", "space_group": "P6_3mc", "property": "plasma frequency and Fermi velocity", "method": {"name": "r²SCAN", "program": "The DFT code and BoltzTraP2 26.3.1", "known_error": "In our tests on 28 metals, its plasma frequencies missed the measured ones by 13% in the median and were mostly too high, most of all in the magnets Fe and FeSn, at 1.7 and 2.6 times the measured."}, "notes": ["BoltzTraP2 interpolated the bands from 816 irreducible k-points. The sums over the Fermi surface are at 300 K, without spin–orbit coupling. The plasma frequency is Drude's, unscreened. All electrons are taken to have one mean free path λ, which isn't calculated. Correlations that make electrons heavier are left out."], "values": {"plasma_frequency_eV": 1.66, "rms_fermi_velocity_1e5_m_per_s": 1.41, "resistivity_times_mean_free_path_1e-16_ohm_m2": 27.0, "lowest_plasma_frequency_eV": 1.56, "highest_plasma_frequency_eV": 1.71, "resistivity_times_mean_free_path_along_best_axis_1e-16_ohm_m2": 26.6, "resistivity_times_mean_free_path_along_worst_axis_1e-16_ohm_m2": 27.8}, "structure": {"cell": {"a": 8.821, "c": 5.61}, "sites": [["Hf", "2b", "1/3", "2/3", 0], ["Hf", "6c", 0.1324, 0.8676, 0.1735], ["Hf", "6c", 0.4599, 0.5401, 0.481], ["Ni", "6c", 0.1887, 0.8113, 0.7401]], "relaxed_in": "r²SCAN", "starting_structure": "a calculated one from the Alexandria database"}, "ground_state": {"method": "r²SCAN", "program": "dft", "energy_above_hull_meV_per_atom": 18, "magnetic_order": "none"}, "notes_on_the_results": {"notes": ["The plasma frequency is 1.71 eV in the ab plane and 1.56 along c, with a root mean square of 1.66. On their own k-mesh, these sums have 1.00 states per eV and atom at the Fermi level.", "The resistivity times λ is 26.6 × 10⁻¹⁶ Ω m² in the ab plane and 27.8 along c, with a harmonic mean of 27.0."]}, "run_times": {"this_property": ["r²SCAN single point with band energies, 10 runs (20 atoms, 175 k-points): from 35 s (bands at 30 k-points) to 8.9 min (bands at 324 k-points) on 16 vCPUs (Intel Xeon), summing to 37 min.", "BoltzTraP2, band interpolation and Boltzmann transport, 5 runs (20 atoms): from 3 s (13 bands, 30 irreducible k-points) to 9 s (14 bands, 816 irreducible k-points) on 4 vCPUs, summing to 22 s.", "Together these used 10 vCPU-hours."]}}